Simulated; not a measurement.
{"formula": "PdVTe4", "space_group": "Cm", "property": "magnetic moments under pressure", "method": {"name": "r²SCAN+rVV10, from cells of slightly less and more volume with the shape and atoms relaxed, at 0 K", "program": "dft", "known_error": "In our tests of r²SCAN on three strongly magnetic metals, the net moment's fall with pressure was within 12% of the measured one in two of them, but three times too small in YFe₂, and in 29 crystals whose d ln m/d ln V was 1 or more, another meta-GGA found no magnetic order in half, and typically differed by a factor of two in the rest."}, "notes": ["Its molecules, chains or layers are only weakly bound to one another, so the modulus, and any slope per GPa, is rough.", "The values leave out spin–orbit coupling.", "The remaining notes are on the crystal's structure and ground state.", "r²SCAN+rVV10 can give a metal moments that are too large, or that the real one lacks, and can choose the wrong order."], "structure": {"cell": {"a": 13.533, "b": 3.884, "c": 6.398, "beta": 113.75}, "sites": [["Pd", "2a", 0, 0, 0], ["V", "2a", 0.4866, 0, 0.5815], ["Te", "2a", 0.0982, 0, 0.4632], ["Te", "2a", 0.3899, 0, 0.1095], ["Te", "2a", 0.6423, 0, 0.98], ["Te", "2a", 0.8467, 0, 0.5663]], "relaxed_in": "r²SCAN+rVV10", "starting_structure": "a calculated one from the Alexandria database"}, "values": {"log_moment_slope_with_log_volume": 0.12, "hydrostatic_bulk_modulus_GPa": 30.2}, "ground_state": {"method": "r²SCAN+rVV10", "program": "dft", "energy_above_hull_meV_per_atom": 93, "magnetic_order": "antiferromagnetic"}, "notes_on_the_results": {"notes": ["With 2% less and more volume (steps of 0.02 in ln V), and the shape and atoms relaxed, in the same magnetic order, the pressure changes by +0.65 and −0.55 GPa, which is a bulk modulus of 30.2 GPa. Each 1% of volume changes a by 0.54%, b by 0.07% and c by 0.09%, and the angles too.", "The integral of the spin density's size, which is 0.39 μB per atom, changes by −0.26% when squeezed and by +0.24% when stretched, so d ln m/d ln V is 0.12."]}, "run_times": {"this_property": ["r²SCAN+rVV10 relaxation in a fixed cell, 9 runs (12 atoms, 288 k-points, spin-polarised): from 75 s (3 steps) to 3.3 min (5 steps) on 16 vCPUs (Intel Xeon), summing to 17 min."]}}